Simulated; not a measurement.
{"series": "Ions by the loss of X from Zr(SMe)X3, in the gas", "what_changes": "the ligand X", "about": "These values are gathered from the members' own records, and the series may have further members that aren't given here. A pair of members is compared in the methods that have both. The methods disagree on it if two put it in opposite orders, each by more than any stated margin, and it's otherwise too close to tell if one is within that margin. Signs are counted likewise. A percentage is null where the mean size is within the margin. Agreement between methods doesn't show that they're right.", "quantities": [{"quantity": "the threshold at 0 K of dissociative attachment, with the electron on what is lost, in eV", "methods_and_checks": ["A threshold is the least energy that an electron has to bring for the parts at rest, with no barrier or resonance calculated, and a negative one means that the step gives out energy. Single points in PySCF, in a triple-zeta basis with diffuse functions (quadruple zeta for CCSD(T)), on ωB97X-D3(BJ) structures, with a shared spin–orbit shift and, unless the value is vertical, zero-point energy. A member may never have been made. Each ion has the lowest form that any start reached. Other isomers weren't searched for, and may lie lower. Thresholds of attachment aren't checked against measurements."], "members": [{"member": "e⁻ + ZrCl3(SMe) → ZrCl2(SMe) + Cl⁻ (X = Cl)", "note": "ZrCl2(SMe) has 1 further Zr–H contact at a bonding distance (2.36 Å).", "ωB97M-V": 1.38, "PBE0-D3(BJ)": 1.44, "r²SCAN-D4": 1.47, "B2GP-PLYP-D3(BJ)": 1.56, "CCSD(T)": 1.47}, {"member": "e⁻ + Zr(NMe2)3(SMe) → Zr(NMe2)2(SMe) + NMe2⁻ (X = NMe2, dimethylamido)", "ωB97M-V": 3.39, "PBE0-D3(BJ)": 3.32, "r²SCAN-D4": 3.2, "B2GP-PLYP-D3(BJ)": 3.51}, {"member": "e⁻ + Zr(OMe)3(SMe) → Zr(OMe)2(SMe) + OCH3⁻ (X = OMe, methoxo)", "ωB97M-V": 3.42, "PBE0-D3(BJ)": 3.34, "r²SCAN-D4": 3.3, "B2GP-PLYP-D3(BJ)": 3.51}], "agreement": {"margin": 0.05, "all methods": {"on_each_member's_sign": {"agree": 3, "disagree": 0}, "on_each_pair's_order": {"agree": 2, "disagree": 0, "too_close_to_tell": 1}}, "PBE0-D3(BJ) against ωB97M-V": {"on_each_member's_sign": {"agree": 3, "disagree": 0}, "on_each_pair's_order": {"agree": 2, "disagree": 0, "too_close_to_tell": 1}, "mean_difference": -0.03, "mean_absolute_difference_as_percent_of_the_mean_size": 2.6, "mean_absolute_difference_in_changes_between_members_as_percent_of_their_mean_size": 6.9}, "r²SCAN-D4 against ωB97M-V": {"on_each_member's_sign": {"agree": 3, "disagree": 0}, "on_each_pair's_order": {"agree": 2, "disagree": 0, "too_close_to_tell": 1}, "mean_difference": -0.0733, "mean_absolute_difference_as_percent_of_the_mean_size": 4.9, "mean_absolute_difference_in_changes_between_members_as_percent_of_their_mean_size": 13.7}, "B2GP-PLYP-D3(BJ) against ωB97M-V": {"on_each_member's_sign": {"agree": 3, "disagree": 0}, "on_each_pair's_order": {"agree": 2, "disagree": 0, "too_close_to_tell": 1}, "mean_difference": 0.13, "mean_absolute_difference_as_percent_of_the_mean_size": 4.8, "mean_absolute_difference_in_changes_between_members_as_percent_of_their_mean_size": 4.4}}}, {"quantity": "the threshold at 0 K of dissociative ionisation, in eV", "methods_and_checks": ["A threshold is the least energy that an electron has to bring for the parts at rest, with no barrier or resonance calculated, and a negative one means that the step gives out energy. Single points in PySCF, in a triple-zeta basis with diffuse functions (quadruple zeta for CCSD(T)), on ωB97X-D3(BJ) structures, with a shared spin–orbit shift and, unless the value is vertical, zero-point energy. A member may never have been made. Each ion has the lowest form that any start reached. Other isomers weren't searched for, and may lie lower. The check that follows covers only the members that are marked as within it. On 16 measured thresholds of dissociative ionisation (of halomethanes, three hydrides and three carbonyls), ωB97M-V is off by a mean of 0.25 eV (2.1%), which passes the limit of 3% that was set beforehand, as do its trends."], "members": [{"member": "e⁻ + ZrCl3(SMe) → ZrCl2(SMe)⁺ + Cl + 2 e⁻ (X = Cl)", "ωB97M-V": 12.22, "PBE0-D3(BJ)": 12.14, "r²SCAN-D4": 12.19, "B2GP-PLYP-D3(BJ)": 12.22, "CCSD(T)": 12.23}, {"member": "e⁻ + Zr(NMe2)3(SMe) → Zr(NMe2)2(SMe)⁺ + NMe2 + 2 e⁻ (X = NMe2, dimethylamido)", "ωB97M-V": 9.4, "PBE0-D3(BJ)": 9.22, "r²SCAN-D4": 9.1, "B2GP-PLYP-D3(BJ)": 9.4}, {"member": "e⁻ + Zr(OMe)3(SMe) → Zr(OMe)2(SMe)⁺ + OCH3 + 2 e⁻ (X = OMe, methoxo)", "ωB97M-V": 10.91, "PBE0-D3(BJ)": 10.71, "r²SCAN-D4": 10.66, "B2GP-PLYP-D3(BJ)": 10.95}], "agreement": {"margin": 0.05, "all methods": {"on_each_member's_sign": {"agree": 3, "disagree": 0}, "on_each_pair's_order": {"agree": 3, "disagree": 0}}, "PBE0-D3(BJ) against ωB97M-V": {"on_each_member's_sign": {"agree": 3, "disagree": 0}, "on_each_pair's_order": {"agree": 3, "disagree": 0}, "mean_difference": -0.153, "mean_absolute_difference_as_percent_of_the_mean_size": 1.4, "mean_absolute_difference_in_changes_between_members_as_percent_of_their_mean_size": 4.3}, "r²SCAN-D4 against ωB97M-V": {"on_each_member's_sign": {"agree": 3, "disagree": 0}, "on_each_pair's_order": {"agree": 3, "disagree": 0}, "mean_difference": -0.193, "mean_absolute_difference_as_percent_of_the_mean_size": 1.8, "mean_absolute_difference_in_changes_between_members_as_percent_of_their_mean_size": 9.6}, "B2GP-PLYP-D3(BJ) against ωB97M-V": {"on_each_member's_sign": {"agree": 3, "disagree": 0}, "on_each_pair's_order": {"agree": 3, "disagree": 0}, "mean_difference": 0.0133, "mean_absolute_difference_as_percent_of_the_mean_size": 0.1, "mean_absolute_difference_in_changes_between_members_as_percent_of_their_mean_size": 1.4}}}, {"quantity": "the threshold at 0 K of dissociative attachment, with the electron on what remains, in eV", "methods_and_checks": ["A threshold is the least energy that an electron has to bring for the parts at rest, with no barrier or resonance calculated, and a negative one means that the step gives out energy. Single points in PySCF, in a triple-zeta basis with diffuse functions (quadruple zeta for CCSD(T)), on ωB97X-D3(BJ) structures, with a shared spin–orbit shift and, unless the value is vertical, zero-point energy. A member may never have been made. Each ion has the lowest form that any start reached. Other isomers weren't searched for, and may lie lower. Thresholds of attachment aren't checked against measurements."], "members": [{"member": "e⁻ + ZrCl3(SMe) → ZrCl2(SMe)⁻ (rearranged) + Cl (X = Cl)", "note": "ZrCl2(SMe)⁻ has 1 stretched or broken Zr–H bond (3.60 Å). So this value isn't comparable with an intact ion's. The singlet of ZrCl2(SMe)⁻ lies too close to its triplet to be sure of its spin.", "ωB97M-V": 3.65, "PBE0-D3(BJ)": 3.6, "r²SCAN-D4": 3.68, "B2GP-PLYP-D3(BJ)": 3.81, "CCSD(T)": 3.69}, {"member": "e⁻ + Zr(NMe2)3(SMe) → Zr(NMe2)2(SMe)⁻ + NMe2 (X = NMe2, dimethylamido)", "note": "The methods disagree on the spin of Zr(NMe2)2(SMe)⁻: the triplet is lower in PBE0-D3(BJ) and r²SCAN-D4, by up to 0.11 eV. The relaxed Zr(NMe2)2(SMe)⁻ is taken as the singlet in every method.", "ωB97M-V": 3.6, "PBE0-D3(BJ)": 3.55, "r²SCAN-D4": 3.45, "B2GP-PLYP-D3(BJ)": 3.67}, {"member": "e⁻ + Zr(OMe)3(SMe) → Zr(OMe)2(SMe)⁻ + OCH3 (X = OMe, methoxo)", "ωB97M-V": 4.48, "PBE0-D3(BJ)": 4.4, "r²SCAN-D4": 4.42, "B2GP-PLYP-D3(BJ)": 4.58}], "agreement": {"margin": 0.05, "all methods": {"on_each_member's_sign": {"agree": 3, "disagree": 0}, "on_each_pair's_order": {"agree": 2, "disagree": 0, "too_close_to_tell": 1}}, "PBE0-D3(BJ) against ωB97M-V": {"on_each_member's_sign": {"agree": 3, "disagree": 0}, "on_each_pair's_order": {"agree": 2, "disagree": 0, "too_close_to_tell": 1}, "mean_difference": -0.06, "mean_absolute_difference_as_percent_of_the_mean_size": 1.5, "mean_absolute_difference_in_changes_between_members_as_percent_of_their_mean_size": 3.4}, "r²SCAN-D4 against ωB97M-V": {"on_each_member's_sign": {"agree": 3, "disagree": 0}, "on_each_pair's_order": {"agree": 2, "disagree": 0, "too_close_to_tell": 1}, "mean_difference": -0.06, "mean_absolute_difference_as_percent_of_the_mean_size": 2.0, "mean_absolute_difference_in_changes_between_members_as_percent_of_their_mean_size": 20.5}, "B2GP-PLYP-D3(BJ) against ωB97M-V": {"on_each_member's_sign": {"agree": 3, "disagree": 0}, "on_each_pair's_order": {"agree": 2, "disagree": 0, "too_close_to_tell": 1}, "mean_difference": 0.11, "mean_absolute_difference_as_percent_of_the_mean_size": 2.8, "mean_absolute_difference_in_changes_between_members_as_percent_of_their_mean_size": 10.2}}}]}